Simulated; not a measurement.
{"formula": "Ca2Mn2O5", "space_group": "Cm", "property": "band gap", "method": {"name": "HSE06, without phonons or spin–orbit coupling", "program": "dft", "known_error": "In our tests HSE06 and r²SCAN disagreed on which magnets are half-metals, as on Co₂MnSi and Co₂FeSi, and we have no test of one spin's gap against measurement."}, "notes": ["HSE06 exaggerates a metal's splitting of the spins, and can make a half-metal of one that really has no such gap, or no moments.", "The calculation keeps the crystal's symmetry, so it could miss a gap that needs orbitals or charges to order, or atoms to pair.", "The remaining notes are on the crystal's structure and ground state.", "r²SCAN+U can choose the wrong magnetic order, or give one to a crystal that really has none."], "caution": "The crystal's structure or ground state is in some doubt; see the notes after the results.", "structure": {"cell": {"a": 7.663, "b": 14.961, "c": 5.373, "beta": 134.1}, "sites": [["Ca", "4b", 0, 0.1417, 0], ["Ca", "4b", 0.0439, 0.3561, 0.0314], ["Mn", "2a", 0.0894, 0, 0.6181], ["Mn", "2a", 0.4643, 0, 0.5086], ["Mn", "4b", 0.0174, 0.2489, 0.5043], ["O", "2a", 0.1401, 0, 0.0478], ["O", "2a", 0.4435, 0, 0.85], ["O", "4b", 0.0703, 0.3826, 0.5652], ["O", "4b", 0.2654, 0.2338, 0.004], ["O", "4b", 0.2704, 0.2421, 0.5096], ["O", "4b", 0.4633, 0.379, 0.4203]], "relaxed_in": "r²SCAN+U (U = 1.7 eV on Mn)", "starting_structure": "a calculated one from the Materials Project"}, "values": {"band_gap_eV": 0.0, "gap_of_one_spin_eV": 4.37, "sizes_of_the_largest_moments_within_atomic_spheres_μB": {"Mn": 3.91}}, "ground_state": {"method": "r²SCAN+U", "program": "dft", "energy_above_hull_meV_per_atom": 70, "band_gap_eV": 0.0, "magnetic_order": "ferromagnetic", "kind_of_order_is_decided_in_this_method": false}, "notes_on_the_results": {"notes": ["It is a half-metal in HSE06: the minority spin has a gap of 4.37 eV, with the Fermi level about 2.3 eV above the gap's lower edge.", "In r²SCAN+U it is a half-metal too.", "The remaining notes are on the crystal's structure and ground state.", "The crystal's relaxation began in space group P1 with 18 atoms in the primitive cell, and ended within 0.03 Å of the higher symmetry of space group Cm.", "Another structure of this formula, one from the Materials Project in space group Pbam, lies 37 meV per atom below the crystal.", "The crystal comes out as a metal with its U, which suits insulators: a U favours moments, and an order of charges or orbitals that would open a gap can be missed."]}, "run_times": {"this_property": ["HSE06 single point with band energies, 2 runs (18 atoms, 100 k-points, bands at 12 k-points, spin-polarised): 2.2 to 6.5 min each on 16 vCPUs.", "PBEsol+U single point, 6 runs (18 atoms, 18 k-points, spin-polarised): 9 to 24 s each on 4 vCPUs, summing to 1.9 min.", "PBEsol+U search for the lowest filling of the orbitals (18 atoms, 18 k-points, spin-polarised, light settings): 1.8 min on 4 vCPUs (AMD EPYC).", "Together these used 2.6 vCPU-hours."]}}